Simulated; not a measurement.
{"formula": "Na3LiTi2Se6", "space_group": "C2/m", "property": "relaxed structure and formation energy", "method": {"name": "r²SCAN", "program": "dft", "known_error": "On compounds other than oxides and halides in our tests, it missed measured formation enthalpies by 0.06 eV per atom and volumes by 1.6% on average. Its competing phases and elements may have used any of our builds. Put on one zero, their energies agreed within 0.13 meV per atom in nine of ten, but about one magnetic run in fifty ended in another state."}, "notes": ["A learned potential took the relaxation's first steps, and DFT finished it. No distortion of lower symmetry was looked for, except any that an order of spins or orbitals brings, so the crystal may be unstable against one.", "The hull is built from a list of measured and predicted phases of these elements, in the same method. Most of those were relaxed by a learned potential and then loosely by DFT, which in a few left the potential's cell as it was.", "In our tests the cohesive energies of 22 transition metals missed by 0.4 eV per atom on average, and a compound carries its elements' errors in proportion.", "A label such as Na1 counts that element's sites, in the structure's order.", "Our list of phases has no other structure of this formula, so none was compared."], "structure": {"cell": {"a": 6.621, "b": 11.491, "c": 7.153, "beta": 108.08}, "sites": [["Na", "2a", 0, 0, 0], ["Na", "4g", 0, 0.341, 0], ["Li", "2d", 0, 0.5, 0.5], ["Ti", "4h", 0, 0.1688, 0.5], ["Se", "4i", 0.2165, 0, 0.71], ["Se", "8j", 0.2486, 0.3226, 0.7127]], "relaxed_in": "r²SCAN", "before_relaxation": {"source": "a calculated one from the Alexandria database", "space_group": "C2/m", "cell": {"a": 6.646, "b": 11.537, "c": 7.236, "beta": 107.96}, "sites": [["Na", "2a", 0, 0, 0], ["Na", "4g", 0, 0.3407, 0], ["Li", "2d", 0, 0.5, 0.5], ["Ti", "4h", 0, 0.1691, 0.5], ["Se", "4i", 0.2162, 0, 0.7082], ["Se", "8j", 0.2478, 0.3229, 0.711]]}}, "values": {"formation_energy_eV_per_atom": -1.359, "energy_above_hull_meV_per_atom": 0, "cohesive_energy_eV_per_atom": 3.8, "band_gap_eV": 0.83, "gap_is_direct": false, "least_direct_gap_eV": 1.0, "density_g_per_cm3": 4.14, "volume_Å3_per_atom": 21.56, "magnetic_order": "none", "dimensions_of_bonding": 3, "is_polar": false, "nearest_neighbours_Å": {"Ti–Se": 2.57, "Li–Se": 2.74, "Na–Se": 2.86}, "neighbours": {"Na1": "6 Se (2 at 2.86 and 4 at 3.00 Å) [NaSe₆ octahedron, angles 78 to 102°]", "Na2": "6 Se (2 at 2.90, 2 at 2.96 and 2 at 3.01 Å) [NaSe₆ octahedron, angles 78 to 104°]", "Li": "6 Se (2 at 2.74 and 4 at 2.76 Å) [LiSe₆ octahedron, angles 85 to 95°]", "Ti": "6 Se (2 at 2.57, 2 at 2.58 and 2 at 2.60 Å) [TiSe₆ octahedron, angles 83 to 93°]", "Se1": "2 Ti at 2.60 Å, 1 Li at 2.74 Å and 3 Na (1 at 2.86 and 2 at 2.96 Å)", "Se2": "2 Ti at 2.57 and 2.58 Å, 1 Li at 2.76 Å and 3 Na (1 at 2.90, 1 at 3.00 and 1 at 3.01 Å)"}, "shortest_distances_of_other_pairs_Å": {"Na–Na": 3.65, "Ti–Ti": 3.8, "Li–Ti": 3.81}, "lowest_mixture_of_other_formulas": [{"formula": "Na5Li3Ti2Se8", "space_group": "C2/c", "share_of_atoms": 0.5, "formation_energy_eV_per_atom": -1.38, "structure_is_by_analogy": true}, {"formula": "Na2TiSe3", "space_group": "C2/m", "share_of_atoms": 0.333, "formation_energy_eV_per_atom": -1.349, "structure_is_by_analogy": true}, {"formula": "TiSe2", "space_group": "P-3m1", "share_of_atoms": 0.167, "formation_energy_eV_per_atom": -1.297, "structure_is_from": "the Materials Project"}], "energy_above_that_mixture_meV_per_atom": -3}, "notes_on_the_results": {"notes": ["Through its 6 Se, each Na shares edges with 6 Na, 2 Li and 4 Ti, and corners with 2 Li and 4 Ti. Through its 6 Se, Li shares edges with 6 Na and 6 Ti, and corners with 6 Na. Through its 6 Se, Ti shares edges with 6 Na, 3 Li and 3 Ti, and corners with 6 Na.", "The formation energy is relative to bcc Na, bcc Li, ω-Ti (lower in r²SCAN than its usual form) and trigonal Se.", "The relaxed crystal is itself among the listed phases, one from Alexandria.", "No moments survive from a start with parallel spins.", "The band gap is indirect, from Γ to the zone-boundary point k = (0, 1, 0). The least direct gap lies at Γ. Here k is in the reciprocal axes of the conventional cell.", "At its size, the gap in r²SCAN is typically 20 to 40% too narrow, by our tests, and can be under half the real one."]}, "run_times": {"relaxation_and_ground_state": ["The learned potential PET-MAD, first guess at the structure, which DFT may not use (12 atoms): 11 s on 4 vCPUs (Intel Xeon).", "r²SCAN single point, 2 runs (12 atoms): 16 s (36 k-points, spin-polarised) and 27 s (160 k-points) on 4 vCPUs (Intel Xeon).", "r²SCAN single point (12 atoms, 192 k-points): 8 s on 16 vCPUs (Intel Xeon).", "r²SCAN relaxation (12 atoms, 80 k-points, 5 steps): 11 s on 16 vCPUs (Intel Xeon).", "r²SCAN single point with band energies (12 atoms, 100 k-points, bands at 150 k-points): 29 s on 16 vCPUs (Intel Xeon).", "r²SCAN single point with band energies, 2 runs (12 atoms, 100 k-points): 18 s (bands at 17 k-points) and 23 s (bands at 27 k-points) on 4 vCPUs (Intel Xeon).", "Together these used 19 vCPU-minutes."]}}